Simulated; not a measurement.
{"formula": "Eu2Sn2O7", "space_group": "Fd-3m", "property": "magnetic ground state among collinear orders", "method": {"name": "r²SCAN", "program": "dft", "known_error": "On compounds whose moments are Eu's in our tests, it told rightly whether a magnet has a net moment or is an antiferromagnet in 40 of 65, gave a net moment to 25 of the 51 antiferromagnets, and gave moments to all 6 that have no magnetic order. Its competing phases and elements may have used one too. Put on one zero, their energies agreed within 0.13 meV per atom in nine of ten, but about one magnetic run in fifty ended in another state."}, "notes": ["The moments are spins alone, and a site's is that within a sphere whose radius is about 0.4 of its atom's shortest bond.", "A label such as O1 counts that element's sites, in the structure's order.", "The values with spin–orbit coupling rest on a further run, with no atom moved and the spins started along c. All the others leave it out.", "r²SCAN puts Eu's filled 4f levels too high, which narrows the gap of a compound of divalent Eu or closes it, and its volume can be 5% too small. It also binds trivalent Eu too weakly, by about 0.6 eV for each Eu atom beyond its usual error, in our test against measurement.", "Beside the open 4f shell of trivalent Ce, Eu or Yb, the gap in r²SCAN usually opens at the 4f levels, and was 4 to 8 times too narrow in our tests on five oxides."], "caution": "Some of these results are doubtful; see the notes after them.", "structure": {"origin_choice": 2, "cell": {"a": 10.507}, "sites": [["Eu", "16c", 0, 0, 0], ["Sn", "16d", 0.5, 0.5, 0.5], ["O", "8a", 0.125, 0.125, 0.125], ["O", "48f", 0.4153, 0.125, 0.125]], "relaxed_in": "r²SCAN", "starting_structure": "a calculated one from the Materials Project"}, "values": {"magnetic_order": "ferromagnetic", "kind_of_order_is_decided_in_this_method": true, "net_moment_μB_per_formula_unit": 12.0, "magnetisation_T": 0.96, "site_moments_μB": {"Eu": 5.97, "O1": -0.13, "O2": -0.04}, "with_spin_orbit": {"sizes_of_spin_moments_μB": {"Eu": 5.94}, "net_spin_moment_μB_per_formula_unit": 11.95}, "without_it_on_the_same_k_points": {"sizes_of_spin_moments_μB": {"Eu": 5.97}, "net_spin_moment_μB_per_formula_unit": 12.0}, "list_of_orders": [{"order": "parallel spins", "energy_meV_per_magnetic_atom": 0}, {"order": "spins opposed in 1/4 of the Eu–Eu pairs at 3.71 Å and half at 6.43 Å", "energy_meV_per_magnetic_atom": 3.0}, {"order": "spins opposed in 1/3 of the Eu–Eu pairs at 3.71 Å and 2/3 at 6.43 Å", "energy_meV_per_magnetic_atom": 4.1}, {"order": "spins opposed in half of the Eu–Eu pairs at 3.71 Å and half at 6.43 Å", "energy_meV_per_magnetic_atom": 5.9}]}, "ground_state": {"method": "r²SCAN", "program": "dft", "energy_above_hull_meV_per_atom": 0}, "notes_on_the_results": {"notes": ["By their coarse meshes of k-points, the list's energies can be several meV off.", "Its Eu has a moment of about 6 μB, which marks it as trivalent, or nearly so. The real trivalent ion has no moment in its ground state, since its orbital moment, which is left out here, cancels its spin. r²SCAN also puts its one empty majority-spin 4f level at or just above the Fermi level, which closes any real gap or makes it far too narrow.", "This is the lowest state found from six collinear starts. The list's distances and energies, per Eu, are from rougher runs with fewer k-points, on the structure relaxed from parallel spins. With the full k-points, and relaxed only where that promised a gain, the best other state lies 3.0 meV per Eu higher. The list leaves out further states, from +7.6 up."]}}